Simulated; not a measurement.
{"formula": "C7H8O5", "space_group": "C2/c", "property": "electric field gradients and quadrupole couplings", "method": {"name": "r²SCAN+rVV10", "program": "dft", "known_error": "In our tests on 74 crystals, 83 quadrupole couplings of various elements lay typically 10% from the measured ones, and within 25% four times in five, though small ones can be far off."}, "notes": ["The gradients are for atoms at rest. Vzz is the tensor's principal value of largest size. A coupling is the size of eQVzz/h, for the isotope's tabulated quadrupole moment Q (Stone, IAEA, INDC(NDS)-0833, 2021). A site's number counts its element's sites in the structure's order.", "Our tests had no ²H. Where water or a CH₃, NH₃ or NH₄ group turns, a measured coupling is an average, and can be far smaller.", "The remaining notes are on the crystal's structure and ground state.", "In a crystal of molecules, the gap in r²SCAN+rVV10 was typically 35 to 45% narrower than by G₀W₀ in our tests."], "caution": "Some of these results are doubtful; see the notes after them.", "values": {"sites": {"C1": {"Vzz_1e21_V_per_m2": 5.33, "asymmetry": 0.03}, "C2": {"Vzz_1e21_V_per_m2": -1.71, "asymmetry": 0.77}, "C3": {"Vzz_1e21_V_per_m2": 4.59, "asymmetry": 0.32}, "C4": {"Vzz_1e21_V_per_m2": -4.08, "asymmetry": 0.85}, "H1": {"Vzz_1e21_V_per_m2": 2.7, "asymmetry": 0.02, "isotope": "2H", "quadrupole_coupling_size_MHz": 0.186, "highest_NQR_line_MHz": 0.141}, "H2": {"Vzz_1e21_V_per_m2": 2.7, "asymmetry": 0.03, "isotope": "2H", "quadrupole_coupling_size_MHz": 0.187, "highest_NQR_line_MHz": 0.141}, "H3": {"Vzz_1e21_V_per_m2": 2.6, "asymmetry": 0.05, "isotope": "2H", "quadrupole_coupling_size_MHz": 0.18, "highest_NQR_line_MHz": 0.137}, "H4": {"Vzz_1e21_V_per_m2": 2.62, "asymmetry": 0.09, "isotope": "2H", "quadrupole_coupling_size_MHz": 0.181, "highest_NQR_line_MHz": 0.14}, "O1": {"Vzz_1e21_V_per_m2": -17.1, "asymmetry": 0.28, "Vzz_axis": "at 90° to its shortest bond (to C)", "isotope": "17O", "quadrupole_coupling_size_MHz": 10.6, "highest_NQR_line_MHz": 3.13}, "O2": {"Vzz_1e21_V_per_m2": -14.4, "asymmetry": 0.04, "Vzz_axis": "at 89° to its shortest bond (to C)", "isotope": "17O", "quadrupole_coupling_size_MHz": 8.9, "highest_NQR_line_MHz": 2.67}, "O3": {"Vzz_1e21_V_per_m2": 16.2, "asymmetry": 0.52, "Vzz_axis": "at 34° to its shortest bond (to C)", "isotope": "17O", "quadrupole_coupling_size_MHz": 10.1, "highest_NQR_line_MHz": 2.88}}}, "structure": {"cell": {"a": 6.228, "b": 15.521, "c": 7.539, "beta": 108.72}, "sites": [["C", "4e", 0, 0.0728, 0.25], ["C", "8f", 0.1003, 0.2066, 0.7096], ["C", "8f", 0.2065, 0.0253, 0.2373], ["C", "8f", 0.2378, 0.127, 0.7757], ["H", "8f", 0.0353, 0.2083, 0.5569], ["H", "8f", 0.2053, 0.2631, 0.7606], ["H", "8f", 0.1687, 0.4779, 0.6225], ["H", "8f", 0.2211, 0.4379, 0.8528], ["O", "4e", 0, 0.1509, 0.25], ["O", "8f", 0.105, 0.3799, 0.0806], ["O", "8f", 0.1503, 0.0593, 0.6607]], "relaxed_in": "r²SCAN+rVV10", "starting_structure": "a measured one from the Crystallography Open Database"}, "ground_state": {"method": "r²SCAN+rVV10", "program": "dft", "energy_above_hull_meV_per_atom": 232, "magnetic_order": "none"}, "notes_on_the_results": {"notes": ["By Löwdin's projections, O1's p orbital along the axis of Vzz holds 1.84 electrons, and the two across it 1.44 each on average; O2's p orbital along the axis of Vzz holds 1.81 electrons, and the two across it 1.48 each on average; O3's p orbital along the axis of Vzz holds 1.27 electrons, and the two across it 1.72 each on average. These counts move charge from anions to cations, so they compare only between sites with like neighbours, and to about 0.03 electron. In our tests such counts followed large changes of a gradient, but not always those of about 10%.", "Where the asymmetry is near 1, Vzz's sign and axis say little.", "The remaining notes are on the crystal's structure and ground state.", "Its volume ends 7% smaller than in the measured structure from which it began. The calculation leaves out thermal and zero-point expansion."]}, "run_times": {"this_property": ["r²SCAN+rVV10 single point with electric field gradients (40 atoms, 120 k-points): 15 s on 16 vCPUs (AMD EPYC).", "r²SCAN+rVV10 single point (40 atoms, 120 k-points): 20 s on 16 vCPUs (AMD EPYC).", "Together these used 9.3 vCPU-minutes."]}}